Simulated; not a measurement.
{"formula": "PaRu3Ga2", "space_group": "P-3m1", "property": "Bader charges", "method": {"name": "r²SCAN, with Bader's analysis of the density", "program": "our DFT code", "known_error": "In our tests on over 100 crystals, our DFT code's and VASP's mean charges of an element differed by 0.01 e in the median, and by about 0.3 e at most, in perchlorates, where our DFT code's match a calculation with all the electrons."}, "notes": ["Sites are numbered by element in the order of the structure's list, and are given only where an element's atoms differ by 0.05 e or more.", "A Bader charge is not an oxidation state: in a salt it's usually smaller, and in an alloy it also counts how the atoms share the space.", "Our own script averages the atoms' charges, and gives any maximum of the density on a bond between two like atoms of a non-metal or metalloid to those atoms.", "Electrons between the atoms, as in an electride, count as an atom's unless the density has a maximum there.", "The values leave out spin–orbit coupling.", "The remaining notes are on the crystal's structure and ground state.", "Few compounds of Pa have been made, so a missing competing phase is likelier than usual.", "DFT can miss strong correlation in the 5f bands of protactinium, so the real states at the Fermi level may be quite different."], "structure": {"cell": {"a": 4.519, "c": 5.338}, "sites": [["Pa", "1a", 0, 0, 0], ["Ru", "1b", 0, 0, 0.5], ["Ru", "2d", "1/3", "2/3", 0.1957], ["Ga", "2d", "1/3", "2/3", 0.6718]], "relaxed_in": "r²SCAN", "starting_structure": "a calculated one from the Open Quantum Materials Database"}, "values": {"mean_charges_e": {"Pa": 1.38, "Ru": -0.66, "Ga": 0.3}, "charges_of_unlike_sites_e": {"Ru1": -0.59, "Ru2": -0.7}, "mean_basin_volumes_Å3": {"Pa": 17.5, "Ru": 17.2, "Ga": 12.7}}, "ground_state": {"method": "r²SCAN", "program": "our DFT code", "energy_above_hull_meV_per_atom": 19, "magnetic_order": "none"}, "run_times": {"this_property": ["Our DFT code, r²SCAN single point with Bader charges (6 atoms, 972 k-points): 41 s on 4 vCPUs (Intel Xeon)."]}}